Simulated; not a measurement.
{"formula": "Fr2MnBr5", "space_group": "I4mm", "property": "magnetic ordering temperature, exchange couplings and magnons", "method": {"name": "r²SCAN+U+rVV10 (U = 1.7 eV on Mn) fit to collinear orders' energies, with a classical Monte Carlo", "program": "The DFT code and UppASD 6.0.2", "known_error": "On oxides and fluorides with a U it was mostly too low, and came within a quarter of the measured ordering temperature for 7 of 9 in our first test but only 1 of 11 in a second, where it gave 0.1 to 2 times the measured one, and it was far too high for a ferromagnetic iodide."}, "notes": ["The couplings are from the energies of collinear orders, with the relaxed crystal held. 10 runs were made, in cells of up to 32 atoms. The k-meshes have 16 to 36 points.", "The Curie–Weiss temperature is much rougher than an ordering temperature, and can have the wrong sign where couplings compete.", "A coupling's neighbours are the number of such pairs that an atom of its first site has, on average.", "With the same couplings, quantum spins S would have mean-field and Curie–Weiss temperatures (S + 1)/S times as large as these classical ones.", "With a U the couplings and magnons may still be too strong. Classical spins order too low, which can hide that in the temperature.", "The values leave out spin–orbit coupling.", "The remaining notes are on the crystal's structure and ground state.", "Nearly all the compounds of Fr from which the hull is built are copies of like elements' compounds, so a missing competing phase is likelier than usual.", "In our tests on five chlorides and bromides, the gap in r²SCAN with a U was up to 1.5 eV too narrow.", "r²SCAN+U+rVV10 can choose the wrong magnetic order, or give one to a crystal that really has none."], "values": {"curie_temperature_K": 64, "mean_field_temperature_K": 83, "curie_weiss_temperature_K": 83, "model_keeps_the_order": true, "magnon_bandwidth_meV": 21, "spin_wave_stiffness_meV_Å2": 98, "exchange_stiffness_pJ_per_m": 0.5, "mean_spins_with_what_they_induce_μB": {"Mn": 4.0}, "chief_couplings": [{"pair": "Mn–Mn", "distance_Å": 7.56, "neighbours": 8, "J_meV": 2.62}, {"pair": "Mn–Mn", "distance_Å": 7.68, "neighbours": 4, "J_meV": 0.1}]}, "structure": {"cell": {"a": 7.681, "c": 10.521}, "sites": [["Fr", "4b", 0, 0.5, 0], ["Mn", "2a", 0, 0, 0.213], ["Br", "2a", 0, 0, 0.972], ["Br", "8c", 0.2254, 0.2254, 0.2529]], "relaxed_in": "r²SCAN+U+rVV10 (U = 1.7 eV on Mn)", "starting_structure": "a guess, made by putting other elements into another crystal's structure, with its cell estimated from like compounds, by learned potentials and a fit to DFT's volumes"}, "ground_state": {"method": "r²SCAN+U+rVV10", "program": "dft", "energy_above_hull_meV_per_atom": 46, "magnetic_order": "ferromagnetic"}, "notes_on_the_results": {"notes": ["They are fitted to E = −Σ J e·e over pairs of unit vectors, so a positive J favours parallel spins. There are 2 couplings, out to 7.7 Å, which take in those of longer bonds. The fit misses the energies by 0.09 meV per spin, where those energies span 21 meV per spin.", "All of one atom's couplings add up to: Mn +21.4 meV.", "In the model this order is stable against every small turn, so no spiral, canting or other order lies lower.", "The magnons are from linear spin-wave theory without anisotropy. Their stiffness is the geometric mean of three principal values that run from 80 to 140 meV Å²."]}, "run_times": {"this_property": ["r²SCAN+U+rVV10 single point, 8 runs (spin-polarised): from 21 s (16 atoms, 32 k-points) to 5.9 min (32 atoms, 16 k-points) on 16 vCPUs, summing to 13 min.", "r²SCAN+U+rVV10 single point, 2 runs (16 atoms, 36 k-points, spin-polarised): 2.2 to 2.9 min each on 4 vCPUs (Intel Xeon).", "UppASD, classical Heisenberg Monte Carlo temperature scan with the model's ground state and spin waves (1 spin and 6 couplings per cell, supercells of some thousands of spins): 14 s on 16 vCPUs (Intel Xeon).", "Together these used 4.0 vCPU-hours."]}}